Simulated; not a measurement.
{"series": "Zr(MeCp)(CH3)* (MeCp is methylcyclopentadienyl, C6H7), on the clean faces of conductors", "what_changes": "the face", "about": "These values are gathered from the members' own records, and the series may have further members that aren't given here. A pair of members is compared in the methods that have both. The methods disagree on it if two put it in opposite orders, each by more than any stated margin, and it's otherwise too close to tell if one is within that margin. Signs are counted likewise. A percentage is null where the mean size is within the margin. Agreement between methods doesn't show that they're right.", "quantities": [{"quantity": "the energy of Zr(solid) + 7 CH4(g) → Zr(MeCp)(CH3)* + 9 H2(g), in eV", "methods_and_checks": ["Plane-wave PAW DFT. rev-vdW-DF2 made the structures and vibrations, from starts that learned potentials proposed, and r²SCAN+rVV10, optB88-vdW and RPBE are single points on those structures. optB88-vdW is close kin to rev-vdW-DF2, so their agreement shows little, and RPBE has no dispersion, so it binds large fragments too weakly. A star marks what is adsorbed. Each fragment is alone in its cell on a clean face, where a film that grows is crowded and rough. Energies are electronic, with no zero-point energy unless they say so. Against 9 binding energies of H, O and small molecules on Ru, Rh and Ir, derived from measurements, the mean absolute error was 0.33 eV (29% of the mean size) in rev-vdW-DF2, 0.49 (43%) in r²SCAN+rVV10, 0.33 (29%) in optB88-vdW and 0.29 (25%) in RPBE. In rev-vdW-DF2, all of them were too strong. RPBE's error is mostly that of NH₃ and two alkanes, which it binds too weakly or not at all. In rev-vdW-DF2, 7 differences between them of over 0.2 eV (0.61 on average) were 25% off, and 100% had the right sign. So rev-vdW-DF2 missed our pass mark (0.2 eV and 25%, with differences under 50% off and 85% right in sign). Trends between faces are barely tested. No measured case had a halogen, a precursor or a large ligand, or was on Mo or a compound. In all 26 whole reactions that were checked against tabulated enthalpies (of metal halides, carbonyls and RuO₄), all four methods put the way from the gaseous precursor to the film too far uphill, by a mean 1.6 to 1.9 eV a molecule (47% to 57% of the mean size). Their spread doesn't show this error, and how it's shared among the steps is unknown."], "members": [{"member": "D0₂₃-ZrAl₃(110)", "rev-vdW-DF2": 4.25, "r²SCAN+rVV10": 4.79, "optB88-vdW": 4.2, "RPBE": 6.0}, {"member": "ZrSi₂(021)", "rev-vdW-DF2": 3.91, "r²SCAN+rVV10": 4.47, "optB88-vdW": 3.88, "RPBE": 5.99}], "agreement": {"margin": 0.05, "all methods but RPBE": {"on_each_member's_sign": {"agree": 2, "disagree": 0}, "on_each_pair's_order": {"agree": 1, "disagree": 0}}, "all methods": {"on_each_member's_sign": {"agree": 2, "disagree": 0}, "on_each_pair's_order": {"agree": 0, "disagree": 0, "too_close_to_tell": 1}}, "r²SCAN+rVV10 against rev-vdW-DF2": {"on_each_member's_sign": {"agree": 2, "disagree": 0}, "on_each_pair's_order": {"agree": 1, "disagree": 0}, "mean_difference": 0.55, "mean_absolute_difference_as_percent_of_the_mean_size": 13.5, "mean_absolute_difference_in_changes_between_members_as_percent_of_their_mean_size": 5.9}, "optB88-vdW against rev-vdW-DF2": {"on_each_member's_sign": {"agree": 2, "disagree": 0}, "on_each_pair's_order": {"agree": 1, "disagree": 0}, "mean_difference": -0.04, "mean_absolute_difference_as_percent_of_the_mean_size": 1.0, "mean_absolute_difference_in_changes_between_members_as_percent_of_their_mean_size": 5.9}, "RPBE against rev-vdW-DF2": {"on_each_member's_sign": {"agree": 2, "disagree": 0}, "on_each_pair's_order": {"agree": 0, "disagree": 0, "too_close_to_tell": 1}, "mean_difference": 1.92, "mean_absolute_difference_as_percent_of_the_mean_size": 46.9, "mean_absolute_difference_in_changes_between_members_as_percent_of_their_mean_size": 97.1}}}]}